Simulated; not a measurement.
{"step": "SiH2N(CH3)2* → SiHN(CH3)2* + H*", "face": "HfSi(210)", "about": "Part of a network of reactions for the thermal atomic layer deposition of HfSi on itself. The slab was cut from the crystal at rev-vdW-DF2's lattice (a = 6.878, b = 3.778, c = 5.234 Å), and is 6.0 Å thick, with its lowest 42% of atoms held and Si outermost. In rev-vdW-DF2 it had the lowest surface energy of 39 endings of 9 low-index faces that aren't polar, each in its smallest cell, at chemical potentials midway between those of the film's equilibria with its two neighbouring solids. In rev-vdW-DF2's tests of this slab with Cl, CO and an adatom, a finer k-mesh than the energies' moved an energy of adsorption by up to 0.004 eV (0.2%), a wider cell (where the site was the same) by 0.009 eV (0.5%), and more held layers by 0.07 eV (4.1%), where the percentages are of those energies' mean size.", "method": "Plane-wave PAW DFT in our DFT code. rev-vdW-DF2 made the structures and vibrations, from starts that learned potentials proposed, and r²SCAN+rVV10, optB88-vdW and RPBE are single points on those structures. optB88-vdW is close kin to rev-vdW-DF2, so their agreement shows little, and RPBE has no dispersion, so it binds large fragments too weakly. A star marks what is adsorbed. Each fragment is alone in its cell on a clean face, where a film that grows is crowded and rough. Energies are electronic, with no zero-point energy unless they say so. The slab is Hf24Si24, with its lowest 20 atoms held, in a cell of 1.07 nm² by 22.5 Å, with a dipole correction. Its k-mesh is 2×2 shifted for structures and 3×3 for energies, which are extrapolated from a Gaussian smearing of 0.2 eV. Each energy had a search for lower electronic states. rev-vdW-DF2's also tested for a magnet, and the other methods have spin only where it found one. Wavenumbers are with the slab held still, so by the reduced mass the stretch of a bond to one of its atoms is too low, by up to about half where that atom is much the lighter. Reactants and products are each at their lowest found, and apart, from runs that aren't among those timed here. Atoms count as bonded within 1.22 times the sum of their covalent radii plus 0.1 Å, and hollows of different stacking aren't told apart.", "search": "The learned potential PET-MAD began 18 scans and 40 guesses with the bonds half made, and refined the lowest, which it also tried at 24 other places. Another learned potential climbed from 32 copies of the lowest tops. DFT tried 4 of the lowest paths, and a lower one may exist. Moves between sites and conformers are taken to be faster than the step. One calculator jumped between all these structures, which is the likely cause of any warning on its trajectory's energy.", "known_errors": ["Against 15 barriers of small molecules on Ru, Rh, Ir and NiAl, derived from measurements (three are those of functionals that match molecular beams, one of them RPBE), the mean absolute error was 0.41 eV (46% of the mean size) in rev-vdW-DF2, 0.50 (55%) in r²SCAN+rVV10, 0.35 (39%) in optB88-vdW and 0.16 (18%) in RPBE. On average rev-vdW-DF2 put the 7 from the gas 0.56 eV (77%) too low, the 5 splittings on the surface 0.29 eV (31%) too low and the 3 recombinations 0.28 eV (22%) too high. In rev-vdW-DF2, 29 differences between them of over 0.2 eV (0.87 on average) were 58% off, and 86% had the right sign. So rev-vdW-DF2 missed our pass mark (0.2 eV and 25%, with differences under 50% off and 85% right in sign). RPBE met it. Trends between faces are barely tested. No measured case had a halogen, a precursor or a large ligand, or was on Mo or a silicide.", "A random 162 steps were searched again on PET-MAD alone, about three times as hard and from another seed. In rev-vdW-DF2 its top was over 0.1 eV lower (about 14% of a typical barrier) in 24, and that much higher in 11. Only 10 of the lower ones were converged saddles that lead to the products, and those were at most 0.5 eV lower.", "As a test of the program alone, VASP made r²SCAN+rVV10 single points on the same structures for 1099 steps of smaller fragments without spin. Its barriers differed from our DFT code's by a mean 0.004 eV (0.6% of their mean size), and by at most 0.03."], "outcome": "The top is a saddle that was converged on DFT's forces, with a negative curvature along its mode. DFT relaxations from its two sides gave the structures before and after it. Those could stop at 0.05 eV/Å, so either may be a shelf and no true minimum.", "top_above_the_reactants_eV": {"rev-vdW-DF2": 0.29, "r²SCAN+rVV10": 0.35, "optB88-vdW": 0.32, "RPBE": 0.3, "range": "0.06 eV, 19% of their mean size (0.06 eV without RPBE)"}, "reaction_energy_eV": {"rev-vdW-DF2": 0.05, "r²SCAN+rVV10": 0.11, "optB88-vdW": 0.06, "RPBE": 0.08, "range": "0.06 eV, of values near zero (0.06 eV without RPBE)", "signs": "agree"}, "rates": {"about": "By transition-state theory, at kT/h over the highest in free energy of the top and the two sides, with no tunnelling, diffusion or count of equivalent paths. Where two fragments meet, a constant is per site, and is to be multiplied by both coverages. The adsorbate's atoms vibrate harmonically on a rigid slab, with imaginary modes and those under 50 cm⁻¹ raised to that, which understates the entropy of what is loosely bound.", "°C": [200, 300, 400], "forward": {"rev-vdW-DF2_zero_point_change_to_the_top_eV": -0.1, "rev-vdW-DF2_prefactor_over_the_top_at_300_°C_per_s": "9.6e+12", "log10_rate_constant_per_s": {"rev-vdW-DF2": [10.9, 11.3, 11.6], "r²SCAN+rVV10": [10.3, 10.8, 11.2], "optB88-vdW": [10.5, 11.0, 11.4], "RPBE": [10.7, 11.2, 11.5], "range": [0.6, 0.5, 0.4], "range_without_RPBE": [0.6, 0.5, 0.4]}}, "backward": {"rev-vdW-DF2_zero_point_change_to_the_top_eV": -0.04, "rev-vdW-DF2_prefactor_over_the_top_at_300_°C_per_s": "7.1e+12", "log10_rate_constant_per_s": {"rev-vdW-DF2": [10.7, 11.1, 11.4], "r²SCAN+rVV10": [10.7, 11.2, 11.4], "optB88-vdW": [10.5, 10.9, 11.2], "RPBE": [10.9, 11.3, 11.5], "range": [0.4, 0.4, 0.3], "range_without_RPBE": [0.2, 0.3, 0.2]}}}, "in_rev-vdW-DF2": {"apart": {"SiH2N(CH3)2*": "N to 1 Hf; Si to 2 Hf and 1 Si; H to 1 Hf", "SiHN(CH3)2*": "N to 1 Hf; Si to 2 Hf and 1 Si", "H*": "H to 2 Hf"}, "along_the_path": {"before": {"eV_against_the_top_on_the_structures_mesh": -0.29, "parting_Si10–H11_Å": 1.57, "bonded": "N to 1 Hf; Si to 2 Hf and 1 Si; H to 1 Hf"}, "top": {"eV_against_the_top_on_the_structures_mesh": 0.0, "parting_Si10–H11_Å": 2.07, "bonded": "N to 1 Hf; Si to 2 Hf and 1 Si; H to 1 Hf"}, "after": {"eV_against_the_top_on_the_structures_mesh": -0.28, "parting_Si10–H11_Å": 2.87, "bonded": "N to 1 Hf; Si to 2 Hf and 1 Si; H to 2 Hf"}}, "at_the_top": {"bonds_to_the_slab_Å": {"N5–Hf(s)": [2.34], "Si10–Si(s)": [2.4], "Si10–Hf(s)": [2.61, 2.96], "H11–Hf(s)": [1.98]}, "own_bonds_Å": {"C1–N5": 1.48, "N5–C6": 1.49, "N5–Si10": 1.85, "Si10–H12": 1.51}, "bader_charge_e": -0.61, "bader_charges_e": {"C1": 0.29, "N5": -1.41, "C6": 0.28, "Si10": 1.18}, "work_function_eV": {"clean": 4.4, "with_it": 3.79}, "d_band_centre_of_the_bonded_atoms_when_clean_eV": 1.42, "largest_move_of_a_slab_atom_Å": 0.18, "wavenumbers_cm-1": "796i 91 102 138 183 199 223 252 288 314 364 427 487 543 560 752 893 1010 1076 1092 1137 1205 1335 1382 1409 1421 1431 1440 1447 2051 2891 2901 2963 2969 3014 3022", "structure_Å": "C1 0.00 0.00 2.60; H2 -0.66 -0.88 2.66; H3 0.19 0.38 3.62; H4 -0.51 0.78 2.02; N5 1.28 -0.38 1.95; C6 1.96 -1.37 2.83; H7 1.32 -2.26 2.95; H8 2.17 -0.94 3.82; H9 2.91 -1.69 2.37; Si10 2.33 1.07 1.48; H11 0.92 2.47 0.88; H12 2.94 1.48 2.80; Hf(s) 1.29 -1.06 -0.29; Hf(s) 1.90 2.23 -0.82; Si(s) 3.85 -0.04 0.00"}}, "run_times": ["a search for a fragment's poses with the learned potential PET-MAD (60 atoms): 239 s on 16 vCPUs (Intel Xeon).", "a search for a step's saddles with the learned potential PET-MAD (60 atoms): 433 s on 16 vCPUs (AMD EPYC).", "rev-vdW-DF2 search for a saddle and its ends in our DFT code, with the learned potential PET-MAD choosing the steps, 2 runs (60 atoms): 505 to 983 s each on 16 vCPUs (AMD EPYC, Intel Xeon).", "rev-vdW-DF2 relaxation of a slab in our DFT code (48 atoms): 69 s on 16 vCPUs (Intel Xeon).", "rev-vdW-DF2 single point on a slab in our DFT code, with a search for lower electronic states, 3 runs (48 to 60 atoms): 25 to 248 s each on 16 vCPUs (AMD EPYC, Intel Xeon).", "r²SCAN+rVV10 single point on a slab in our DFT code, with a search for lower electronic states, 2 runs (48 to 60 atoms): 90 to 293 s each on 16 vCPUs (AMD EPYC, Intel Xeon).", "optB88-vdW single point on a slab in our DFT code, with a search for lower electronic states, 2 runs (48 to 60 atoms): 46 to 50 s each on 16 vCPUs (AMD EPYC).", "RPBE single point on a slab in our DFT code, with a search for lower electronic states, 2 runs (48 to 60 atoms): 24 to 40 s each on 16 vCPUs (AMD EPYC).", "searches for saddles and their ends with a learned potential, and not DFT (60 atoms): 27 s on one shared H100.", "rev-vdW-DF2 force constants of an adsorbate by finite differences in our DFT code, 2 runs (60 atoms): 457 to 1,146 s each on 16 vCPUs (Intel Xeon)."]}